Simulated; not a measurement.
{"formula": "LiTlIrF6", "space_group": "C2/c", "property": "relaxed structure and formation energy", "method": {"name": "r²SCAN", "program": "Our DFT code, and our DFT code for spin–orbit coupling, in r²SCAN's locally collinear form", "known_error": "On oxides and halides in our tests, it missed measured formation enthalpies by 0.07 eV per atom and volumes by 1% on average. Its competing phases and elements may have used any of our builds. Put on one zero, their energies agreed within 0.13 meV per atom in nine of ten, but about one magnetic run in fifty ended in another state."}, "notes": ["A learned potential took the relaxation's first steps, and DFT finished it. No distortion of lower symmetry was looked for, except any that an order of spins or orbitals brings, so the crystal may be unstable against one.", "The values with spin–orbit coupling rest on a further run, with no atom moved and the spins started along c. All the others leave it out. In our tests on six compounds, our DFT code and VASP differed by 0.01 eV per atom on average in the coupling's effect on the formation energy.", "The hull is built from a list of measured and predicted phases of these elements, in the same method. Most of those were relaxed by a learned potential and then loosely by DFT, which in a few left the potential's cell as it was.", "In our tests the cohesive energies of 22 transition metals missed by 0.4 eV per atom on average, and a compound carries its elements' errors in proportion.", "Without spin–orbit coupling, which lowers free atoms of Tl, Pb, Bi and Po, the cohesive energy is too high.", "A label such as F1 counts that element's sites, in the structure's order.", "The formation energy is relative to bcc Li, hcp Tl, fcc Ir and F₂ molecules.", "Our list of phases has no other structure of this formula, so none was compared.", "Its gap is called direct or indirect in the zone of the magnetic cell, which is twice as large as the crystal's primitive cell and folds its bands.", "Its two gaps alone don't show whether spin–orbit coupling has inverted the bands.", "The magnetic orders were compared without spin–orbit coupling, which is strong on Ir, and can change which is lowest.", "r²SCAN can choose the wrong magnetic order, or give one to a crystal that really has none."], "caution": "Some of these results are doubtful; see the notes after them.", "structure": {"cell": {"a": 5.338, "b": 8.963, "c": 12.263, "beta": 90.86}, "sites": [["Li", "4e", 0, 0.3179, 0.25], ["Tl", "4a", 0, 0, 0], ["Ir", "4e", 0, 0.6599, 0.25], ["F", "8f", 0.1397, 0.4985, 0.3365], ["F", "8f", 0.1723, 0.195, 0.8395], ["F", "8f", 0.1915, 0.1702, 0.3378]], "relaxed_in": "r²SCAN", "before_relaxation": {"source": "a calculated one from the Alexandria database", "space_group": "P-31c", "cell": {"a": 5.402, "c": 12.118}, "sites": [["Li", "2c", "1/3", "2/3", 0.25], ["Tl", "2b", 0, 0, 0], ["Ir", "2d", "2/3", "1/3", 0.25], ["F", "12i", 0.0173, 0.3746, 0.6599]]}}, "values": {"formation_energy_eV_per_atom": -2.116, "energy_above_hull_meV_per_atom": 32, "cohesive_energy_eV_per_atom": 3.9, "band_gap_eV": 0.54, "gap_is_direct": true, "least_direct_gap_eV": 0.54, "density_g_per_cm3": 5.86, "volume_Å3_per_atom": 16.29, "magnetic_order": "antiferromagnetic", "kind_of_order_is_decided_in_this_method": false, "net_moment_μB_per_formula_unit": 0.0, "formation_energy_with_spin_orbit_eV_per_atom": -2.128, "band_gap_with_spin_orbit_eV": 0.8, "dimensions_of_bonding": 3, "is_polar": false, "nearest_neighbours_Å": {"Ir–F": 1.93, "Li–F": 1.98, "Tl–F": 2.72}, "neighbours": {"Li": "6 F (2 at 1.98, 2 at 2.07 and 2 at 2.08 Å) [LiF₆ octahedron, angles 77 to 96°]", "Tl": "6 F (2 at 2.72, 2 at 2.76 and 2 at 2.80 Å)", "Ir": "6 F (2 at 1.93, 2 at 1.94 and 2 at 1.98 Å) [IrF₆ octahedron, angles 83 to 95°]", "F1": "1 Ir at 1.94 Å, 1 Li at 2.07 Å and 1 Tl at 2.76 Å", "F2": "1 Ir at 1.93 Å, 1 Li at 2.08 Å and 1 Tl at 2.80 Å", "F3": "1 Li at 1.98 Å, 1 Ir at 1.98 Å and 1 Tl at 2.72 Å"}, "shortest_distances_of_other_pairs_Å": {"Li–Ir": 3.02}, "lowest_mixture_of_other_formulas": [{"formula": "Li2IrF6", "space_group": "P4_2/mnm", "share_of_atoms": 0.5, "formation_energy_eV_per_atom": -2.399, "structure_is_by_analogy": true}, {"formula": "Tl2IrF6", "space_group": "P-3m1", "share_of_atoms": 0.5, "formation_energy_eV_per_atom": -1.897, "structure_is_from": "OQMD"}], "energy_above_that_mixture_meV_per_atom": 32}, "notes_on_the_results": {"notes": ["The crystal's relaxation began in space group P-31c with 18 atoms in the primitive cell, and didn't keep that symmetry.", "Through its 6 F, Li shares edges with 3 Ir, and corners with 6 Tl. Through its 6 F, Tl shares corners with 6 Li and 6 Ir. Through its 6 F, Ir shares edges with 3 Li, and corners with 6 Tl.", "The magnetic order is undecided, since the lowest states are too close to rank with confidence.", "Without a U, the gap in r²SCAN of a compound with moments on an open d shell can be several times too narrow.", "Spin–orbit coupling takes its largest spin moment from 0.51 to 0.03 μB.", "The two runs' gaps are 0.80 eV with the coupling and 0.57 eV without it. The gap with the coupling is given as it stands, so its difference from the ground state's own gap includes the change of PAW data. The spins' common axis was held where it started, and another may be lower in energy.", "With spin–orbit coupling, Ir's spin density can point many ways within each atom, and r²SCAN has no unique form for that. The run with it takes the locally collinear form, which follows the spin's direction at each point. The gap and Ir's spin can depend strongly on that choice, and on the code. The projected form, which is our DFT code's default and takes only the spin along one axis, tends to give narrower gaps, and the multicollinear form wider ones. None is known to be the most accurate. We haven't tested this form's energies or densities of states against another code."]}, "run_times": {"relaxation_and_ground_state": ["The learned potential PET-MAD, first guess at the structure, which DFT may not use (18 atoms): 12 s on 4 vCPUs (Intel Xeon).", "Our DFT code, r²SCAN single point, 4 runs (18 atoms, spin-polarised): from 28 s (75 k-points, light settings) to 98 s (96 k-points, light settings) on 4 vCPUs (Intel Xeon), summing to 3.2 min.", "Our DFT code, r²SCAN single point (36 atoms, 48 k-points, spin-polarised, light settings): 16 s on 16 vCPUs (Intel Xeon).", "Our DFT code, r²SCAN relaxation, 2 runs (18 atoms, spin-polarised): 23 s (147 k-points, 5 steps) and 41 s (324 k-points, 2 steps) on 16 vCPUs.", "Our DFT code, r²SCAN single point (18 atoms, 96 k-points, light settings): 13 s on 4 vCPUs (Intel Xeon).", "Our DFT code, r²SCAN single point, 7 runs (spin-polarised): from 6 s (18 atoms, 75 k-points, light settings) to 36 s (36 atoms, 48 k-points, light settings) on 16 vCPUs, summing to 1.9 min.", "Our DFT code, r²SCAN relaxation, 6 runs (spin-polarised): from 13 s (36 atoms, 72 k-points, 2 steps) to 91 s (36 atoms, 36 k-points, 9 steps) on 16 vCPUs, summing to 5.4 min.", "Our DFT code, r²SCAN single point with band energies, 2 runs (36 atoms, 84 k-points, spin-polarised): 32 s (bands at 38 k-points) and 2.9 min (bands at 134 k-points) on 16 vCPUs.", "Our DFT code, r²SCAN single point with band energies (36 atoms, 30 k-points, bands at 12 k-points, spin-polarised): 22 s on 16 vCPUs (Intel Xeon).", "Our DFT code, r²SCAN+SOC single point with band energies (36 atoms, 30 k-points, bands at 12 k-points, with a search for the band edges over many further k-points): 4.2 min on 16 vCPUs (Intel Xeon).", "Together these used 4.7 vCPU-hours."]}}